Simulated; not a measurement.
{"formula": "Sr2Ag3Sn", "space_group": "Cm", "property": "plasma frequency and Fermi velocity", "method": {"name": "r²SCAN", "program": "The DFT code and BoltzTraP2 26.3.1", "known_error": "In our tests on 28 metals, its plasma frequencies missed the measured ones by 13% in the median and were mostly too high, most of all in the magnets Fe and FeSn, at 1.7 and 2.6 times the measured."}, "notes": ["BoltzTraP2 interpolated the bands from 352 irreducible k-points. The sums over the Fermi surface are at 300 K, without spin–orbit coupling. The plasma frequency is Drude's, unscreened. All electrons are taken to have one mean free path λ, which isn't calculated. Correlations that make electrons heavier are left out."], "structure": {"cell": {"a": 11.252, "b": 4.892, "c": 7.937, "beta": 133.08}, "sites": [["Sr", "2a", 0, 0, 0], ["Sr", "2a", 0.0974, 0, 0.5992], ["Ag", "2a", 0.3809, 0, 0.1815], ["Ag", "2a", 0.3846, 0, 0.5771], ["Ag", "2a", 0.708, 0, 0.0259], ["Sn", "2a", 0.7179, 0, 0.4107]], "relaxed_in": "r²SCAN", "starting_structure": "a calculated one from the Alexandria database"}, "values": {"plasma_frequency_eV": 2.62, "rms_fermi_velocity_1e5_m_per_s": 3.84, "resistivity_times_mean_free_path_1e-16_ohm_m2": 31.8, "lowest_plasma_frequency_eV": 1.89, "highest_plasma_frequency_eV": 3.07, "resistivity_times_mean_free_path_along_best_axis_1e-16_ohm_m2": 25.6, "resistivity_times_mean_free_path_along_worst_axis_1e-16_ohm_m2": 49.8}, "ground_state": {"method": "r²SCAN", "program": "dft", "energy_above_hull_meV_per_atom": 31, "magnetic_order": "none"}, "notes_on_the_results": {"notes": ["The plasma frequency is 3.07 eV along b, 2.76 normal to the bc plane and 1.89 along c, with a root mean square of 2.62. On their own k-mesh, these sums have 0.47 states per eV and atom at the Fermi level.", "The resistivity times λ is 25.6 × 10⁻¹⁶ Ω m² along b, 28.5 normal to the bc plane and 49.8 along c, with a harmonic mean of 31.8."]}, "run_times": {"this_property": ["r²SCAN single point with band energies, 3 runs (6 atoms, 288 k-points): from 12 s (bands at 143 k-points) to 19 s (bands at 352 k-points) on 16 vCPUs (AMD EPYC), summing to 47 s.", "BoltzTraP2, band interpolation and Boltzmann transport, 2 runs (6 atoms, 4 bands): 5 s (352 irreducible k-points) and 8 s (143 irreducible k-points) on 4 vCPUs (Intel Xeon).", "Together these used 13 vCPU-minutes."]}}